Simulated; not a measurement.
{"formula": "K6CdF8", "space_group": "Fm-3m", "property": "lattice thermal conductivity", "of": {"temperature_K": 300}, "method": {"name": "the phonons' Boltzmann equation with three-phonon, four-phonon and isotope scattering, and wave-like tunnelling between branches, on forces from r²SCAN", "program": "The DFT code, phono3py 4.13 and FourPhonon 1.3, with our own scripts for the force constants", "known_error": "In our tests near 300 K, some in PBEsol, crystals that were too anharmonic for this method or had imaginary modes came out at 0.3 to 4 times the measured value."}, "notes": ["The crystal is taken as perfectly ordered, and any mixing of its elements on one kind of site, as in a solid solution, would usually lower the conductivity, and greatly if their masses differ widely.", "An element's sites are numbered in the order in which the structure lists them.", "Wavevectors q are in the reciprocal axes of the conventional cell.", "The remaining notes are on the crystal's structure and ground state.", "The gap of a halide in r²SCAN is typically 25 to 35% too narrow, by our tests."], "caution": "Some of these results are doubtful; see the notes after them.", "structure": {"cell": {"a": 10.55}, "sites": [["K", "24d", 0, 0.25, 0.25], ["Cd", "4a", 0, 0, 0], ["F", "8c", 0.25, 0.25, 0.25], ["F", "24e", 0.2133, 0, 0]], "relaxed_in": "r²SCAN", "starting_structure": "a calculated one, made by putting other elements into a structure from the Materials Project or the Crystallography Open Database and relaxing it with the learned potential PET-OMat"}, "values": {"conductivity_W_per_m_K": null}, "ground_state": {"method": "r²SCAN", "program": "dft", "energy_above_hull_meV_per_atom": 3, "magnetic_order": "none"}, "notes_on_the_results": {"notes": ["The conductivity isn't settled, since in displacements as large as thermal motion's at 300 K the cubic forces are 36.4% of the harmonic ones, and we trust force constants of the lattice at rest only up to 30%. Its phonons' widths are on average 5.3% of their frequencies. The fitted force constants give no imaginary phonon.", "The solution itself came to 1.88 W/(m K), as a mean over directions. That and the figures below may be far off, and count as no values. In our tests, crystals that were too anharmonic mostly came out at 0.4 to 0.9 times their measured conductivities, but CuI at 4 times. The force constants were fitted to the forces in 42 randomly displaced supercells, with Born charges found by perturbation theory with r²SCAN.", "The heat capacity is 1.98 MJ/(m³ K). In displacements as large as classical thermal motion's, the cubic forces are 36% of the harmonic ones. The strongest bonds set that figure, which says little of a loosely held atom. Over all the modes, most of which carry little heat, the phonons' widths are on average 5.3% of their frequencies. Four-phonon collisions make 12% of the scattering of those that carry the heat.", "Half of the heat is carried by phonons below 44 cm⁻¹, and nine tenths below 126, in a spectrum that reaches 360. Half is carried by free paths of over 14 nm, in modes that hold 1.1% of the heat capacity. Half is carried by phonons that are faster than 2.1 km/s, and half by those that live longer than 5.8 ps. These medians follow whichever modes still carry the heat, so more scattering can raise them.", "By frequency, in steps of 20 cm⁻¹ from zero, the shares of the heat are 15, 29, 20, 10, 5, 8, 4, 2 and 2%, with 4% above 180. By branch, counted from the lowest at each wavevector, the first 6 carry 30, 20, 20, 3, 2 and 1%, and the other 39 together 22%.", "These are the 8 modes with the largest shares of the heat on this mesh of 729 wavevectors, each with its number of equivalent wavevectors, its frequency, speed and lifetime, and their joint share: branch 3 at q = (1/9, 1/9, 1/9), ×8, 25 cm⁻¹, 4.1 km/s, 27 ps, 8.4%; branch 1 at q = (2/9, 0, 0), ×6, 15 cm⁻¹, 2.1 km/s, 99 ps, 5.4%; branch 2 at q = (2/9, 0, 0), ×6, 15 cm⁻¹, 2.1 km/s, 99 ps, 5.4%; branch 1 at q = (2/9, 2/9, 0), ×12, 21 cm⁻¹, 2.1 km/s, 56 ps, 5.3%; branch 1 at q = (4/9, 2/9, 0), ×24, 33 cm⁻¹, 2.0 km/s, 20 ps, 2.8%; branch 2 at q = (1/3, 1/9, 1/9), ×24, 28 cm⁻¹, 2.6 km/s, 8.6 ps, 2.3%; branch 3 at q = (1/3, 1/9, 1/9), ×24, 50 cm⁻¹, 3.9 km/s, 3.9 ps, 2.2%; branch 2 at q = (1/9, 1/9, 1/9), ×8, 16 cm⁻¹, 2.6 km/s, 17 ps, 2.1%. The modes nearest Γ also stand for the longer waves that the mesh misses, so their shares, and those of the lowest frequencies, depend on the mesh.", "It would be 13% higher without four-phonon scattering, the same with one isotope of each element, and the same by relaxation times. Tunnelling between modes gives 18% of it, or 0.34 W/(m K), which is left out of the shares of the heat above. Our own correction for the longest sound waves, which phono3py's mesh samples poorly, gives 10% of the conductivity. In grains of 100 nm, whose walls scatter every phonon, it is 1.50 W/(m K), or 80% as much. That includes 0.34 W/(m K) of tunnelling, which was calculated again with the walls' scattering added to the modes' widths. Of the heat in those grains, tunnelling aside, half is carried below 53 cm⁻¹ and nine tenths below 144, and the lowest three branches carry 62%. Tunnelling isn't calculated again for the mean values without four-phonon scattering and with one isotope of each element, but is held at 0.34 W/(m K).", "By the fitted force constants, the lowest optical mode at Γ is 69 cm⁻¹, with 81% of its kinetic energy on K and 19% on F (19% on F2); and the lowest mode of the waves that double the cell, at X, is 50 cm⁻¹, moving the atoms mostly across the wavevector, with 72% of its kinetic energy on K and 28% on F (19% on F2). A mode can be low because its atoms are heavy, so these shares needn't show which atom is held most loosely.", "At 300 K its phonons are strongly damped. Heat then also shifts their frequencies, which is left out, and can change the value by a third or more.", "A separate calculation of its harmonic spectrum, by frozen waves, found no imaginary mode at its own wavevectors."]}, "run_times": {"this_property": ["Drawing of randomly displaced supercells: 2 s on 4 vCPUs (AMD EPYC).", "r²SCAN single point, 32 runs: from 17 s (60 atoms, 2 k-points) to 56 s (75 atoms, 2 k-points) on 4 vCPUs (Intel Xeon), summing to 15 min.", "r²SCAN single point, 14 runs: from 8 s (60 atoms, 4 k-points) to 40 s (75 atoms, 2×2×2 k-mesh) on 16 vCPUs (Intel Xeon), summing to 4.3 min.", "r²SCAN DFPT permittivity and Born charges with their ground state (15 atoms, 3×3×3 k-mesh, further k-points of its own for the field's response): 49 s on 4 vCPUs (Intel Xeon).", "phono3py and FourPhonon, phonon Boltzmann transport with three-phonon scattering and randomly sampled four-phonon processes, after a fit of force constants to given forces (15 atoms, 729 three-phonon q-points): 2.3 min on 16 vCPUs (AMD EPYC).", "Together these used 2.8 vCPU-hours."]}}